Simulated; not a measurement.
{"formula": "Cu2RuO5", "space_group": "C2/m", "property": "phonon spectrum", "method": {"name": "harmonic phonons by finite displacements in r²SCAN", "program": "Our DFT code for the forces and phonopy 4.13 for the interpolation, with our own scripts for the force constants and sums", "known_error": "In our tests of r²SCAN, 11 of 136 crystals with a measured structure had an imaginary mode, and in 7 crystals whose lowest mode was at 20i to 73i cm⁻¹, VASP's lay within 9 cm⁻¹ of it."}, "notes": ["The force constants are from frozen waves at 6 distinct wavevectors, on a superlattice that is at least 11 Å across. The softest waves were calculated again with more k-points.", "The electrons are smeared by 0.15 eV, which weakens any anomaly that comes from the Fermi surface.", "The zone's boundary is listed only where a wave doubles the cell.", "The k-points can move a metal's low modes far: in our tests a denser mesh raised one by half in one metal, and made a large imaginary one real in another.", "The spectrum is that of this magnetic state, and weak moments that the real metal lacks could hide an instability.", "The dispersion's lines are in the reciprocal axes of the conventional cell, and run from Γ up to the wave that doubles the primitive cell. A point with * is interpolated, which is least sure for the lowest branches, and can make a real mode imaginary. A mode with * that lies below the lowest calculated one may be the interpolation's own error.", "A negative frequency is an imaginary one.", "Wavevectors q are in the reciprocal axes of the conventional cell.", "The remaining notes are on the crystal's structure and ground state.", "r²SCAN binds monovalent Cu in oxides too weakly against divalent Cu and the metal, by about 0.1 eV for each Cu atom in our test against measurement. So it makes Cu₂O unstable against CuO and Cu, though the real one is stable.", "r²SCAN can choose the wrong magnetic order, or give one to a crystal that really has none."], "caution": "Some of these results are doubtful; see the notes after them.", "structure": {"cell": {"a": 9.551, "b": 6.343, "c": 8.154, "beta": 121.36}, "sites": [["Cu", "4e", 0.25, 0.25, 0], ["Cu", "4i", 0.0502, 0, 0.1997], ["Ru", "4i", 0.391, 0, 0.6848], ["O", "4i", 0.156, 0, 0.0367], ["O", "4i", 0.2547, 0, 0.4352], ["O", "4i", 0.3033, 0, 0.8266], ["O", "8j", 0.0302, 0.2792, 0.7615]], "relaxed_in": "r²SCAN", "starting_structure": "a calculated one from the Open Quantum Materials Database"}, "values": {"has_imaginary_modes": true, "most_imaginary_frequency_cm-1": -14, "most_imaginary_at": "q = (1, 0, 0)", "highest_frequency_cm-1": 835, "optical_frequencies_at_gamma_cm-1": [61, 63, 67, 74, 91, 102, 104, 109, 124, 132, 146, 147, 148, 173, 184, 210, 215, 233, 238, 244, 262, 272, 292, 294, 305, 310, 319, 330, 361, 370, 406, 437, 451, 489, 513, 519, 530, 710, 713, 717, 735, 803, 809, 829, 832], "frequencies_at_zone_boundary_cm-1": {"q = (1, 0, 0)": [-14, 28, 61, 84, 88, 91, 101, 111, 114, 118, 123, 125, 129, 138, 140, 149, 153, 202, 223, 224, 224, 235, 248, 253, 269, 287, 296, 298, 316, 326, 334, 362, 363, 400, 424, 452, 482, 504, 522, 551, 708, 713, 714, 739, 807, 815, 830, 831], "q = (0, 0, 1/2)": [30, 36, 55, 64, 65, 72, 83, 86, 100, 104, 120, 125, 130, 132, 145, 158, 163, 168, 203, 207, 246, 247, 256, 258, 278, 284, 289, 298, 317, 320, 328, 366, 374, 408, 433, 450, 490, 516, 520, 530, 709, 713, 716, 738, 805, 807, 831, 834], "q = (1, 0, 1/2)": [39, 65, 72, 74, 90, 92, 96, 99, 101, 114, 123, 130, 135, 136, 140, 162, 176, 182, 206, 212, 226, 231, 259, 259, 267, 287, 295, 302, 309, 318, 329, 366, 368, 400, 424, 451, 485, 502, 522, 551, 709, 713, 714, 738, 805, 811, 832, 834], "q = (1/2, 1/2, 0)": [41, 58, 67, 68, 78, 81, 100, 108, 108, 125, 125, 131, 140, 148, 164, 168, 172, 173, 206, 215, 217, 224, 244, 264, 268, 272, 276, 287, 303, 314, 352, 355, 403, 408, 444, 453, 497, 502, 512, 533, 713, 714, 729, 730, 805, 811, 826, 833], "q = (1/2, 1/2, 1/2)": [50, 68, 74, 74, 84, 86, 94, 101, 104, 112, 120, 133, 136, 140, 155, 159, 178, 181, 204, 209, 237, 242, 243, 253, 264, 273, 287, 291, 296, 311, 351, 354, 402, 408, 446, 453, 498, 502, 511, 534, 712, 715, 729, 732, 807, 809, 828, 830]}, "dispersion_cm-1": {"(ζ, 0, 0)": {"ζ = 0": [0, 0, 0, 61, 63, 67, 74, 91, 102, 104, 109, 124, 132, 146, 147, 148, 173, 184, 210, 215, 233, 238, 244, 262, 272, 292, 294, 305, 310, 319, 330, 361, 370, 406, 437, 451, 489, 513, 519, 530, 710, 713, 717, 735, 803, 809, 829, 832], "ζ = 1/2*": [39, 48, 55, 68, 83, 85, 87, 97, 103, 112, 118, 125, 132, 133, 139, 165, 169, 169, 204, 214, 235, 240, 253, 261, 277, 287, 288, 302, 312, 315, 330, 366, 370, 401, 435, 451, 478, 510, 526, 538, 708, 714, 714, 737, 804, 813, 828, 835], "ζ = 1": [-14, 28, 61, 84, 88, 91, 101, 111, 114, 118, 123, 125, 129, 138, 140, 149, 153, 202, 223, 224, 224, 235, 248, 253, 269, 287, 296, 298, 316, 326, 334, 362, 363, 400, 424, 452, 482, 504, 522, 551, 708, 713, 714, 739, 807, 815, 830, 831]}, "(0, ζ, 0)": {"ζ = 0": [0, 0, 0, 61, 63, 67, 74, 91, 102, 104, 109, 124, 132, 146, 147, 148, 173, 184, 210, 215, 233, 238, 244, 262, 272, 292, 294, 305, 310, 319, 330, 361, 370, 406, 437, 451, 489, 513, 519, 530, 710, 713, 717, 735, 803, 809, 829, 832], "ζ = 5/12*": [-15, 62, 68, 78, 81, 85, 97, 99, 108, 119, 119, 125, 137, 140, 153, 158, 172, 188, 203, 208, 231, 241, 253, 256, 262, 273, 290, 291, 295, 310, 347, 356, 402, 403, 451, 452, 492, 509, 510, 531, 712, 717, 727, 730, 806, 809, 826, 831], "ζ = 1/2*": [-15, 63, 74, 83, 86, 90, 99, 102, 107, 118, 124, 126, 136, 139, 153, 160, 179, 179, 205, 210, 229, 246, 248, 257, 258, 275, 289, 289, 296, 310, 349, 355, 400, 406, 447, 455, 497, 503, 509, 534, 713, 716, 727, 730, 808, 808, 826, 830], "ζ = 1": [-14, 28, 61, 84, 88, 91, 101, 111, 114, 118, 123, 125, 129, 138, 140, 149, 153, 202, 223, 224, 224, 235, 248, 253, 269, 287, 296, 298, 316, 326, 334, 362, 363, 400, 424, 452, 482, 504, 522, 551, 708, 713, 714, 739, 807, 815, 830, 831]}, "(0, 0, ζ)": {"ζ = 0": [0, 0, 0, 61, 63, 67, 74, 91, 102, 104, 109, 124, 132, 146, 147, 148, 173, 184, 210, 215, 233, 238, 244, 262, 272, 292, 294, 305, 310, 319, 330, 361, 370, 406, 437, 451, 489, 513, 519, 530, 710, 713, 717, 735, 803, 809, 829, 832], "ζ = 1/4*": [20, 24, 53, 58, 64, 73, 77, 94, 98, 102, 106, 124, 126, 137, 144, 162, 172, 186, 193, 213, 237, 245, 246, 267, 274, 289, 291, 297, 317, 318, 329, 364, 372, 407, 435, 450, 489, 514, 520, 530, 709, 715, 715, 737, 804, 809, 831, 833], "ζ = 1/2": [30, 36, 55, 64, 65, 72, 83, 86, 100, 104, 120, 125, 130, 132, 145, 158, 163, 168, 203, 207, 246, 247, 256, 258, 278, 284, 289, 298, 317, 320, 328, 366, 374, 408, 433, 450, 490, 516, 520, 530, 709, 713, 716, 738, 805, 807, 831, 834]}}, "density_of_states": {"bin_width_cm-1": 50, "percent_of_modes": [3, 13, 15, 7, 9, 11, 6, 4, 4, 4, 6, 0, 0, 0, 8, 0, 8], "percent_imaginary": 0.1}, "mean_frequency_cm-1": null, "zero_point_energy_meV_per_atom": null, "vibrational_entropy_J_per_K_mol_atoms": null, "isochoric_heat_capacity_J_per_K_mol_atoms": null}, "ground_state": {"method": "r²SCAN", "program": "our DFT code", "energy_above_hull_meV_per_atom": 110, "magnetic_order": "antiferromagnetic"}, "notes_on_the_results": {"notes": ["There are imaginary modes at 1 of the 6 wavevectors that were calculated. The lowest calculated mode is 14i cm⁻¹ at the zone-boundary point q = (1, 0, 0). It has 62% of its kinetic energy on Cu, 26% on O and 12% on Ru, and moves the atoms mostly along b. So in r²SCAN the crystal would distort at 0 K, but that functional can invent such a mode in a magnetic metal. In our test it gave a stable ferromagnet (hcp Co) a mode of about 250i cm⁻¹ in two codes, where PBEsol has a real one at 266 cm⁻¹.", "The sums over the modes don't count as values, since they need every mode to be real. With every imaginary mode taken as a real one of the same size, the sums over the zone give a mean frequency of 327 cm⁻¹, a zero-point energy of 60.9 meV per atom, and at 298 K an entropy of 24.2 and a heat capacity of 19.6 J/(K·mol of atoms). The lowest gap in the spectrum runs from 409 to 424 cm⁻¹.", "It's calculated as a metal, without LO–TO splitting, so if the real crystal has a gap, the top of each band of modes may be too low.", "The forces are those of its calculated antiferromagnetic order at 0 K.", "The remaining notes are on the crystal's structure and ground state.", "Against the structure on which the magnetic orders were first compared, the lowest one's relaxation shifts atoms by up to 0.15 Å.", "Without a U, the gap in r²SCAN of a compound with moments on an open d shell can be several times too narrow.", "The ground state leaves out spin–orbit coupling, which is strong on Ru, and can change or remove the moments, and with them the order and any gap."]}, "run_times": {"this_property": ["Our DFT code, r²SCAN single point, 188 runs (spin-polarised): from 46 s (32 atoms, 128 k-points) to 5.1 min (64 atoms, 128 k-points) on 16 vCPUs (AMD EPYC), summing to 8.1 h.", "phonopy, phonon spectrum and thermal properties from given force constants (16 atoms): 3 s on 4 vCPUs (Intel Xeon).", "phonopy, phonon density of states from given force constants (16 atoms): 3 s on 4 vCPUs (Intel Xeon).", "phonopy, phonon dispersion from given force constants (16 atoms): 3 s on 4 vCPUs (Intel Xeon).", "Together these used 130 vCPU-hours."]}}